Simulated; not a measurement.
{"formula": "Mn3Pt5", "space_group": "Cmmm", "property": "orbital make-up of the electronic states", "method": {"name": "r²SCAN, with Löwdin's projections of the states", "program": "our DFT code", "known_error": "In our tests on 61 crystals, our DFT code and VASP agreed within 0.05 eV on a centre and 1 point on a share nine times in ten, but another choice of orbitals often changes a share by 10 to 60% of itself, and typically moves a centre by 0.1 eV, or by 0.3 for an early metal's d and 0.7 for a metal's p."}, "notes": ["Our DFT code projects the states on free atoms' orbitals, made orthogonal by Löwdin's method, and our own script averages over energy, so counts and shares are approximate.", "A shell's centre is the mean energy of the middle 80% of its filled states, over all its element's atoms, and its marks are the means around their 10% and 90% points. Its count includes its share of the bonds, so a formally empty shell has one too.", "Energies are from the Fermi level, and states are counted down to −12 eV. A shell may have gaps between its marks, so its centre is a mean and needn't be a level. Weight in a distant band can pull a mark far out, and the centre too.", "Densities of states are of both spins, and are converged to about 5%, except beside narrow peaks and in dips. Those at the Fermi level are averaged over about 0.1 eV, so beside a steep edge they take in its tail.", "The rest of the states lies in shells that aren't named, such as most elements' outer s, or in no orbital, as between the atoms. Most metals' empty p shells aren't projected on, so their neighbours' counts and shares take in part of that weight.", "These states are calculated without spin–orbit coupling, which would split Pt 5d.", "The remaining notes are on the crystal's structure and ground state.", "r²SCAN can give a metal moments that are too large, or that the real one lacks, and can choose the wrong order.", "r²SCAN's large moments on Mn made several metals' volumes over 5% too large in our tests."], "values": {"filled_shells": {"Mn 3d": {"electrons_per_atom": 5.5, "centre_eV": -3.11, "lower_mark_eV": -5.2, "upper_mark_eV": -1.1}, "Pt 5d": {"electrons_per_atom": 9.1, "centre_eV": -3.41, "lower_mark_eV": -5.7, "upper_mark_eV": -1.0}}, "states_at_the_fermi_level_per_eV_per_atom": 0.43, "mean_states_per_eV_per_atom_in_ranges_from_the_fermi_level": {"−1.5 to 0 eV": 0.93, "−0.3 to 0 eV": 0.47, "0 to 0.3 eV": 0.38, "0 to 1.5 eV": 0.3}, "shares_at_the_fermi_level_percent": {"Pt 5d": 71, "Mn 3d": 13, "the rest": 16}, "states_at_the_fermi_level_per_eV_per_atom_of_its_element": {"Mn 3d": 0.15, "Pt 5d": 0.49}}, "structure": {"cell": {"a": 7.647, "b": 7.881, "c": 3.942}, "sites": [["Mn", "2a", 0, 0, 0], ["Mn", "4j", 0, 0.2608, 0.5], ["Pt", "2b", 0.5, 0, 0], ["Pt", "4e", 0.25, 0.25, 0], ["Pt", "4h", 0.2366, 0, 0.5]], "relaxed_in": "r²SCAN", "starting_structure": "a calculated one from the Open Quantum Materials Database"}, "ground_state": {"method": "r²SCAN", "program": "our DFT code", "energy_above_hull_meV_per_atom": 0, "magnetic_order": "ferrimagnetic"}, "notes_on_the_results": {"notes": ["Within 1.5 eV of the Fermi level the density of states, per eV and atom and averaged over about 0.1 eV, is highest (1.41) at −0.80 eV. Within 1.5 eV of the Fermi level it is lowest (0.17) at +0.75 eV."]}, "run_times": {"this_property": ["Our DFT code, r²SCAN single point with density of states (8 atoms, 441 k-points, 2,448-point k-mesh for the density of states, spin-polarised): 54 s on 16 vCPUs (AMD EPYC)."]}}